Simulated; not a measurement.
{"formula": "ScZr2Cu", "space_group": "I4/mmm", "property": "relaxed structure and formation energy", "method": {"name": "r²SCAN", "program": "dft", "known_error": "On alloys and other crystals with few anions or none in our tests, it missed measured formation enthalpies by 0.05 eV per atom and volumes by 1.5% on average. Its competing phases and elements may have used any of our builds. Put on one zero, their energies agreed within 0.13 meV per atom in nine of ten, but about one magnetic run in fifty ended in another state."}, "notes": ["A learned potential took the relaxation's first steps, and DFT finished it. No distortion of lower symmetry was looked for, except any that an order of spins or orbitals brings, so the crystal may be unstable against one.", "The hull is built from a list of measured and predicted phases of these elements, in the same method. Most of those were relaxed by a learned potential and then loosely by DFT, which in a few left the potential's cell as it was.", "In our tests the cohesive energies of 22 transition metals missed by 0.4 eV per atom on average, and a compound carries its elements' errors in proportion.", "The states at the Fermi level are averaged over about 0.1 eV.", "A label such as Zr1 counts that element's sites, in the structure's order.", "The formation energy is relative to hcp Sc (ferromagnetic in r²SCAN, unlike the real metal; the moments lower that metal by about 40 meV per Sc atom), ω-Zr (lower in r²SCAN than its usual form) and fcc Cu.", "Our list of phases has no other structure of this formula, so none was compared."], "caution": "Some of these results are doubtful; see the notes after them.", "structure": {"cell": {"a": 4.539, "c": 15.685}, "sites": [["Sc", "4e", 0, 0, 0.1443], ["Zr", "4c", 0, 0.5, 0], ["Zr", "4e", 0, 0, 0.36], ["Cu", "4d", 0, 0.5, 0.25]], "relaxed_in": "r²SCAN", "before_relaxation": {"source": "a calculated one from the Alexandria database", "space_group": "I4/mmm", "cell": {"a": 4.547, "c": 15.738}, "sites": [["Sc", "4e", 0, 0, 0.1423], ["Zr", "4c", 0, 0.5, 0], ["Zr", "4e", 0, 0, 0.3612], ["Cu", "4d", 0, 0.5, 0.25]]}}, "values": {"formation_energy_eV_per_atom": -0.086, "energy_above_hull_meV_per_atom": 50, "cohesive_energy_eV_per_atom": 4.91, "band_gap_eV": 0.0, "states_at_fermi_level_per_eV_per_atom": 0.99, "unenhanced_sommerfeld_coefficient_mJ_per_K2_per_mol_of_atoms": 2.33, "density_g_per_cm3": 5.98, "volume_Å3_per_atom": 20.19, "magnetic_order": "ferromagnetic", "kind_of_order_is_decided_in_this_method": false, "net_moment_μB_per_formula_unit": 0.24, "dimensions_of_bonding": 3, "is_polar": false, "nearest_neighbours_Å": {"Sc–Cu": 2.81, "Zr–Cu": 2.85, "Zr–Zr": 3.16}, "neighbours": {"Sc": "4 Cu at 2.81 Å and 9 Zr (8 at 3.21 and 1 at 3.38 Å)", "Zr1": "8 Zr (4 at 3.16 and 4 at 3.21 Å) and 4 Sc at 3.21 Å [cuboctahedron]", "Zr2": "4 Cu at 2.85 Å, 4 Zr at 3.16 Å and 5 Sc (4 at 3.21 and 1 at 3.38 Å)", "Cu": "4 Sc at 2.81 Å, 4 Zr at 2.85 Å and 4 Cu at 3.21 Å [distorted cuboctahedron]"}, "lowest_mixture_of_other_formulas": [{"formula": "ScZr8", "space_group": "P6/mmm", "share_of_atoms": 0.45, "formation_energy_eV_per_atom": -0.02, "structure_is_by_analogy": true}, {"formula": "ScCu", "space_group": "Pm-3m", "share_of_atoms": 0.4, "formation_energy_eV_per_atom": -0.27, "structure_is_from": "the Materials Project"}, {"formula": "Zr2Cu", "space_group": "I4/mmm", "share_of_atoms": 0.15, "formation_energy_eV_per_atom": -0.128, "structure_is_from": "the Materials Project"}], "energy_above_that_mixture_meV_per_atom": 50}, "notes_on_the_results": {"notes": ["The relaxed crystal is itself among the listed phases, one from Alexandria.", "The magnetic order is undecided, since the lowest states are too close to rank with confidence. DFT often gives a metal weak moments that the real one lacks, so this one's may not be real."]}, "run_times": {"relaxation_and_ground_state": ["The learned potential PET-MAD, first guess at the structure, which DFT may not use (8 atoms): 12 s on 4 vCPUs (Intel Xeon).", "r²SCAN single point, 12 runs: from 7 s (8 atoms, 243 k-points, light settings) to 28 s (16 atoms, 128 k-points, spin-polarised, light settings) on 4 vCPUs (AMD EPYC), summing to 3.2 min.", "r²SCAN relaxation (8 atoms, 243 k-points, spin-polarised, 5 steps): 13 s on 16 vCPUs (AMD EPYC).", "r²SCAN single point with band energies (8 atoms, 576 k-points, bands at 128 k-points, spin-polarised): 14 s on 16 vCPUs (AMD EPYC).", "Together these used 21 vCPU-minutes."]}}